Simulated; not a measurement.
{"formula": "Ba3Au3In8", "space_group": "C2/m", "property": "electric field gradients and quadrupole couplings", "method": {"name": "r²SCAN", "program": "dft", "known_error": "These runs use's own PAW data, which differ from the ground state's."}, "notes": ["The gradients are for atoms at rest. Vzz is the tensor's principal value of largest size. A coupling is the size of eQVzz/h, for the isotope's tabulated quadrupole moment Q (Stone, IAEA, INDC(NDS)-0833, 2021). A site's number counts its element's sites in the structure's order.", "Spin–orbit coupling is left out, which can move the gradients at and beside Au and In. In our tests it moved some heavy elements' by next to nothing, and Bi's in Bi₂Se₃ by over half."], "caution": "Some of these results are doubtful; see the notes after them.", "values": {"sites": {"Ba1": {"Vzz_1e21_V_per_m2": 5.05, "asymmetry": 0.71, "isotope": "137Ba", "quadrupole_coupling_size_MHz": 28.8, "highest_NQR_line_MHz": 15.6}, "Ba2": {"Vzz_1e21_V_per_m2": -3.47, "asymmetry": 0.19, "isotope": "137Ba", "quadrupole_coupling_size_MHz": 19.8, "highest_NQR_line_MHz": 9.95}, "Au1": {"Vzz_1e21_V_per_m2": -7.82, "asymmetry": 0.16, "Vzz_axis": "at 27° to its shortest bond (to In)", "isotope": "197Au", "quadrupole_coupling_size_MHz": 103, "highest_NQR_line_MHz": 51.9}, "Au2": {"Vzz_1e21_V_per_m2": 9.19, "asymmetry": 0.93, "Vzz_axis": "towards a neighbouring In", "isotope": "197Au", "quadrupole_coupling_size_MHz": 122, "highest_NQR_line_MHz": 69.0}, "In1": {"Vzz_1e21_V_per_m2": -6.46, "asymmetry": 0.07, "isotope": "115In", "quadrupole_coupling_size_MHz": 120, "highest_NQR_line_MHz": 20.1}, "In2": {"Vzz_1e21_V_per_m2": 6.58, "asymmetry": 0.73, "isotope": "115In", "quadrupole_coupling_size_MHz": 123, "highest_NQR_line_MHz": 19.6}, "In3": {"Vzz_1e21_V_per_m2": 4.85, "asymmetry": 0.32, "isotope": "115In", "quadrupole_coupling_size_MHz": 90.6, "highest_NQR_line_MHz": 15.0}, "In4": {"Vzz_1e21_V_per_m2": -5.26, "asymmetry": 0.17, "isotope": "115In", "quadrupole_coupling_size_MHz": 98.2, "highest_NQR_line_MHz": 16.3}}}, "structure": {"cell": {"a": 17.929, "b": 5.052, "c": 10.12, "beta": 123.86}, "sites": [["Ba", "2a", 0, 0, 0], ["Ba", "4i", 0.2879, 0, 0.2884], ["Au", "2c", 0, 0, 0.5], ["Au", "4i", 0.3491, 0, 0.998], ["In", "4i", 0.1386, 0, 0.4317], ["In", "4i", 0.1499, 0, 0.8672], ["In", "4i", 0.3443, 0, 0.7145], ["In", "4i", 0.4954, 0, 0.3228]], "relaxed_in": "r²SCAN", "starting_structure": "a calculated one from the Alexandria database"}, "ground_state": {"method": "r²SCAN", "program": "dft", "energy_above_hull_meV_per_atom": 90, "magnetic_order": "none"}, "notes_on_the_results": {"notes": ["At Au1, a coarser mesh of k-points changes the gradient by 7%.", "By Löwdin's projections in the DFT code, Au1's d orbitals hold 9.63 electrons, and dxy + dx²−y² − (dxz + dyz)/2 − dz² is +0.01, with z along the axis of Vzz; Au2's d orbitals hold 9.63 electrons, and dxy + dx²−y² − (dxz + dyz)/2 − dz² is −0.03, with z along the axis of Vzz. These counts move charge from anions to cations, so they compare only between sites with like neighbours, and to about 0.03 electron. A positive imbalance makes Vzz more positive, but uneven p orbitals, which aren't counted, often outweigh it.", "The gradient at Au1 and Au2 is less sure than the known error says. Those of linear gold(I) were 11 to 38% too small, and those of square-planar gold(III) up to 1.9 mm/s off, most of all where the measured one is near zero.", "At Ba1, Ba2, In1, In2, In3 and In4, a coarser mesh of k-points may change the gradient by up to a quarter, or by 0.04 × 10²¹ V/m² where it is small.", "Where the asymmetry is near 1, Vzz's sign and axis say little."]}, "run_times": {"this_property": ["r²SCAN single point with electric field gradients (14 atoms, 540 k-points): 76 s on 16 vCPUs (Intel Xeon).", "r²SCAN single point with electric field gradients on a coarser k-mesh as a check (14 atoms, 240 k-points): 2.3 min on 4 vCPUs (Intel Xeon).", "r²SCAN single point (14 atoms, 240 k-points): 28 s on 16 vCPUs (Intel Xeon).", "Together these used 37 vCPU-minutes."]}}